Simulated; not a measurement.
{"step": "Mo(CH2CHCH2)* + H* → Mo* + CH3CHCH2*", "face": "Mo(110)", "about": "Part of a network of reactions for the thermal atomic layer deposition of Mo on itself. The slab was cut from the crystal at rev-vdW-DF2's lattice (a = 3.149 Å), and is 6.7 Å thick, with its lowest 50% of atoms held. In rev-vdW-DF2's tests of this slab with Cl, CO and an adatom, a finer k-mesh than the energies' moved an energy of adsorption by up to 0.03 eV (1.5%), a wider cell (where the site was the same) by 0.02 eV (0.8%), and more held layers by 0.02 eV (0.9%), where the percentages are of those energies' mean size. ", "method": "Plane-wave PAW DFT in our DFT code. rev-vdW-DF2 made the structures and vibrations, from starts that learned potentials proposed, and r²SCAN+rVV10, optB88-vdW and RPBE are single points on those structures. optB88-vdW is close kin to rev-vdW-DF2, so their agreement shows little, and RPBE has no dispersion, so it binds large fragments too weakly. A star marks what is adsorbed. Each fragment is alone in its cell on a clean face, where a film that grows is crowded and rough. Energies are electronic, with no zero-point energy unless they say so. The slab is Mo64, with its lowest 32 atoms held, in a cell of 1.12 nm² by 25 Å, with a dipole correction. Its k-mesh is 2×2 shifted for structures and 3×3 for energies, which are extrapolated from a Gaussian smearing of 0.2 eV. Each energy had a search for lower electronic states. rev-vdW-DF2's also tested for a magnet, and the other methods have spin only where it found one. Wavenumbers are with the slab held still, so by the reduced mass the stretch of a bond to one of its atoms is too low, by up to about half where that atom is much the lighter. Reactants and products are each at their lowest found, and apart, from runs that aren't among those timed here. Atoms count as bonded within 1.22 times the sum of their covalent radii plus 0.1 Å, and hollows of different stacking aren't told apart.", "search": "The learned potential PET-MAD began 64 scans, and refined the lowest, which it also tried at 24 other places. Another learned potential climbed from 32 copies of the lowest tops. DFT tried 3 of the lowest paths, and a lower one may exist. Moves between sites and conformers are taken to be faster than the step. One calculator jumped between all these structures, which is the likely cause of any warning on its trajectory's energy.", "known_errors": ["Against 15 barriers of small molecules on Ru, Rh, Ir and NiAl, derived from measurements (three are those of functionals that match molecular beams, one of them RPBE), the mean absolute error was 0.41 eV (46% of the mean size) in rev-vdW-DF2, 0.50 (55%) in r²SCAN+rVV10, 0.35 (39%) in optB88-vdW and 0.16 (18%) in RPBE. On average rev-vdW-DF2 put the 7 from the gas 0.56 eV (77%) too low, the 5 splittings on the surface 0.29 eV (31%) too low and the 3 recombinations 0.28 eV (22%) too high. In rev-vdW-DF2, 29 differences between them of over 0.2 eV (0.87 on average) were 58% off, and 86% had the right sign. So rev-vdW-DF2 missed our pass mark (0.2 eV and 25%, with differences under 50% off and 85% right in sign). RPBE met it. Trends between faces are barely tested. No measured case had a halogen, a precursor or a large ligand, or was on Mo or a silicide.", "In all 26 whole reactions that were checked against tabulated enthalpies (of metal halides, carbonyls and RuO₄), all four methods put the way from the gaseous precursor to the film too far uphill, by a mean 1.6 to 1.9 eV a molecule (47% to 57% of the mean size). Their spread doesn't show this error, and how it's shared among the steps is unknown.", "A random 162 steps were searched again on PET-MAD alone, about three times as hard and from another seed. In rev-vdW-DF2 its top was over 0.1 eV lower (about 14% of a typical barrier) in 24, and that much higher in 11. Only 10 of the lower ones were converged saddles that lead to the products, and those were at most 0.5 eV lower.", "As a test of the program alone, VASP made r²SCAN+rVV10 single points on the same structures for 1099 steps of smaller fragments without spin. Its barriers differed from our DFT code's by a mean 0.004 eV (0.6% of their mean size), and by at most 0.03."], "outcome": "The top is a saddle that was converged on DFT's forces, with a negative curvature along its mode. DFT relaxations from its two sides gave the structures before and after it. Those could stop at 0.05 eV/Å, so either may be a shelf and no true minimum.", "top_above_the_reactants_eV": {"r²SCAN+rVV10": 1.31, "optB88-vdW": 1.17, "RPBE": 1.1}, "reaction_energy_eV": {"rev-vdW-DF2": 0.57, "r²SCAN+rVV10": 0.64, "optB88-vdW": 0.46, "RPBE": 0.28, "range": "0.36 eV, 74% of their mean size (0.18 eV without RPBE)", "signs": "agree"}, "rates": {"about": "By transition-state theory, at kT/h over the highest in free energy of the top and the two sides, with no tunnelling, diffusion or count of equivalent paths. Where two fragments meet, a constant is per site, and is to be multiplied by both coverages. The adsorbate's atoms vibrate harmonically on a rigid slab, with imaginary modes and those under 50 cm⁻¹ raised to that, which understates the entropy of what is loosely bound.", "°C": [200, 300, 400], "forward": {"rev-vdW-DF2_zero_point_change_to_the_top_eV": 0.01, "rev-vdW-DF2_prefactor_over_the_top_at_300_°C_per_s": "1.9e+13", "log10_rate_constant_per_s": {"rev-vdW-DF2": [0.2, 2.6, 4.2], "r²SCAN+rVV10": [-0.8, 1.7, 3.5], "optB88-vdW": [0.7, 2.9, 4.5], "RPBE": [1.5, 3.6, 5.1], "range": [2.3, 1.9, 1.6], "range_without_RPBE": [1.5, 1.2, 1.0]}}, "backward": {"rev-vdW-DF2_zero_point_change_to_the_top_eV": -0.14, "rev-vdW-DF2_prefactor_over_the_top_at_300_°C_per_s": "2.7e+12", "log10_rate_constant_per_s": {"rev-vdW-DF2": [7.0, 8.0, 8.7], "r²SCAN+rVV10": [6.8, 7.8, 8.5], "optB88-vdW": [6.3, 7.4, 8.2], "RPBE": [5.2, 6.5, 7.4], "range": [1.8, 1.5, 1.3], "range_without_RPBE": [0.7, 0.6, 0.5]}}}, "in_rev-vdW-DF2": {"apart": {"Mo(CH2CHCH2)*": "Mo to 4 Mo; C to 3 Mo; H to 1 Mo; C to 1 Mo; C to 2 Mo", "H*": "H to 3 Mo", "Mo*": "Mo to 4 Mo", "CH3CHCH2*": "C to 3 Mo; H to 1 Mo (×2); C to 2 Mo"}, "along_the_path": {"before": {"eV_against_the_top_on_the_structures_mesh": -1.1, "parting_Mo1–C2_Å": 2.43, "forming_C2–H10_Å": 3.95, "bonded": "Mo to 4 Mo; C to 1 Mo; C to 3 Mo; H to 1 Mo; C to 2 Mo; H to 3 Mo"}, "top": {"eV_against_the_top_on_the_structures_mesh": 0.0, "parting_Mo1–C2_Å": 3.35, "forming_C2–H10_Å": 1.53, "bonded": "Mo to 4 Mo; C to 1 Mo; C to 3 Mo; H to 1 Mo (×3); C to 2 Mo"}, "after": {"eV_against_the_top_on_the_structures_mesh": -0.52, "parting_Mo1–C2_Å": 3.63, "forming_C2–H10_Å": 1.1, "bonded": "Mo to 4 Mo; C to 3 Mo; H to 1 Mo (×2); C to 2 Mo"}}, "at_the_top": {"bonds_to_the_slab_Å": {"Mo1–Mo(s)": [2.42, 2.45, 2.57, 3.03], "C2–Mo(s)": [2.41], "C5–Mo(s)": [2.37, 2.44, 2.65], "H6–Mo(s)": [2.05], "C7–Mo(s)": [2.23, 2.44], "H9–Mo(s)": [2.13], "H10–Mo(s)": [1.84]}, "own_bonds_Å": {"C2–C5": 1.45, "C5–H6": 1.15, "C5–C7": 1.49, "Mo1–H10": 2.01}, "bader_charge_e": -0.93, "bader_charges_e": {"Mo1": -0.0, "C2": -0.13, "C5": -0.29, "C7": -0.38}, "work_function_eV": {"clean": 4.84, "with_it": 4.01}, "d_band_centre_of_the_bonded_atoms_when_clean_eV": -0.21, "largest_move_of_a_slab_atom_Å": 0.33, "wavenumbers_cm-1": "798i 91 111 135 164 222 229 290 399 424 489 505 536 820 906 963 1033 1040 1074 1104 1215 1261 1348 1397 1533 2406 2573 2955 2986 3068", "structure_Å": "Mo1 0.00 0.00 1.82; C2 2.65 -1.88 2.66; H3 3.18 -1.15 3.27; H4 1.79 -2.34 3.16; C5 3.49 -2.80 1.91; H6 3.11 -3.88 2.02; C7 4.98 -2.73 1.91; H8 5.44 -2.05 2.64; H9 5.42 -3.75 2.12; H10 1.86 -0.75 1.98; Mo(s) -0.56 -1.52 0.03; Mo(s) -1.51 1.09 0.06; Mo(s) 2.16 -1.51 0.33; Mo(s) 1.25 1.10 0.03; Mo(s) 3.02 -4.09 -0.02; Mo(s) 4.87 -1.52 0.04; Mo(s) 5.87 -4.06 0.07"}}, "run_times": ["a search for a fragment's poses with the learned potential PET-MAD (73 atoms): 342 s on 16 vCPUs (AMD EPYC).", "a search for a step's saddles with the learned potential PET-MAD (74 atoms): 3,204 s on 16 vCPUs (AMD EPYC).", "rev-vdW-DF2 search for a saddle and its ends in our DFT code, with the learned potential PET-MAD choosing the steps, 2 runs (74 atoms): 1,015 to 3,794 s each on 16 vCPUs (AMD EPYC).", "rev-vdW-DF2 relaxation of a slab in our DFT code (64 atoms): 29 s on 16 vCPUs (AMD EPYC).", "rev-vdW-DF2 single point on a slab in our DFT code, with a search for lower electronic states, 3 runs (64 to 74 atoms): 20 to 417 s each on 16 vCPUs (AMD EPYC).", "r²SCAN+rVV10 single point on a slab in our DFT code, with a search for lower electronic states, 2 runs (64 to 74 atoms): 166 to 203 s each on 16 vCPUs (AMD EPYC).", "optB88-vdW single point on a slab in our DFT code, with a search for lower electronic states, 2 runs (64 to 74 atoms): 41 to 77 s each on 16 vCPUs (AMD EPYC).", "RPBE single point on a slab in our DFT code, with a search for lower electronic states, 2 runs (64 to 74 atoms): 45 to 70 s each on 16 vCPUs (AMD EPYC).", "searches for saddles and their ends with a learned potential, and not DFT (74 atoms): 6 s on one shared H100.", "rev-vdW-DF2 force constants of an adsorbate by finite differences in our DFT code, 2 runs (74 atoms): 630 to 656 s each on 16 vCPUs (AMD EPYC)."]}